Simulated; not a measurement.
{"formula": "Mn3Ir4Ga", "space_group": "Pmmm", "property": "electric field gradients and quadrupole couplings", "method": {"name": "r²SCAN", "program": "dft", "known_error": "In our tests on 74 crystals, none a known magnet or with a U, 83 quadrupole couplings lay typically 10% from the measured ones, but small ones can be far off, and in four salts with nearly degenerate d orbitals Fe's Mössbauer splittings were mostly 1.6 to 3 times too large."}, "notes": ["Spin–orbit coupling is left out, which can move the gradients at and beside Ir. In our tests it moved some heavy elements' by next to nothing, and Bi's in Bi₂Se₃ by over half.", "The gradients are those of the magnetic state, whose order, uneven filling of the orbitals or slight distortion can give a site a gradient or an asymmetry that the structure's symmetry forbids. An NQR line leaves out the hyperfine field of that order, which would split it.", "The remaining notes are on the crystal's structure and ground state.", "r²SCAN can give a metal moments that are too large, or that the real one lacks, and can choose the wrong order.", "r²SCAN's large moments on Mn made several metals' volumes over 5% too large in our tests."], "caution": "Some of these results are doubtful; see the notes after them.", "values": {"sites": null}, "structure": {"cell": {"a": 3.059, "b": 4.262, "c": 8.533}, "sites": [["Mn", "1a", 0, 0, 0], ["Mn", "2r", 0, 0.5, 0.248], ["Ir", "1f", 0.5, 0.5, 0], ["Ir", "1h", 0.5, 0.5, 0.5], ["Ir", "2s", 0.5, 0, 0.2549], ["Ga", "1c", 0, 0, 0.5]], "relaxed_in": "r²SCAN", "starting_structure": "a calculated one from the Alexandria database"}, "ground_state": {"method": "r²SCAN", "program": "dft", "energy_above_hull_meV_per_atom": 40, "magnetic_order": "antiferromagnetic"}, "notes_on_the_results": {"notes": ["The gradients are for atoms at rest. Vzz is the tensor's principal value of largest size, in 10²¹ V/m², and η its asymmetry. C_Q is the size of eQVzz/h, for ¹⁹¹Ir, which has spin 3/2 and Q = +816 mb (Stone, IAEA, INDC(NDS)-0833, 2021). A site's number counts its element's sites in the structure's order. None is given as a value, since a gradient at Ir didn't settle.", "At Ir1, Vzz = +2.35 along b and η = 0.67, so ¹⁹¹Ir has C_Q = 46.4 MHz and its NQR line at 24.9 MHz.", "At Ir2, Vzz = −7.54 along c and η = 0.65, so ¹⁹¹Ir has C_Q = 149 MHz and its NQR line at 79.4 MHz.", "The gradient at Ir3 didn't settle, since its Vzz of about +0.27 changes by 0.07 on a coarser mesh of k-points.", "By Löwdin's projections, Ir1's d orbitals hold 8.15 electrons, and dxy + dx²−y² − (dxz + dyz)/2 − dz² is 0.00, with z along the axis of Vzz; Ir2's d orbitals hold 8.13 electrons, and dxy + dx²−y² − (dxz + dyz)/2 − dz² is +0.02, with z along the axis of Vzz. These counts move charge from anions to cations, so they compare only between sites with like neighbours, and to about 0.03 electron. A positive imbalance makes Vzz more positive, but uneven p orbitals, which aren't counted, often outweigh it.", "Vzz at other sites: Mn1 +0.94 (with η = 0.93, so of unsure sign), Mn2 +0.49, Ga −2.18.", "At another element's site that isn't called unsure, a coarser mesh of k-points may change the gradient by up to a quarter, or by 0.04 × 10²¹ V/m² where it is small.", "The remaining notes are on the crystal's structure and ground state.", "The crystal's relaxation moved far from the starting structure."]}, "run_times": {"this_property": ["r²SCAN single point with electric field gradients, 2 runs (16 atoms, spin-polarised, 800 eV cutoff): 4.0 min (384 k-points) and 13 min (864 k-points) on 16 vCPUs (AMD EPYC).", "r²SCAN single point (16 atoms, 384 k-points, spin-polarised): 67 s on 16 vCPUs (AMD EPYC).", "Together these used 4.8 vCPU-hours."]}}